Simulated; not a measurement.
{"formula": "Tm2Al3Si2", "space_group": "C2/m", "property": "Bader charges", "method": {"name": "r²SCAN, with Bader's analysis of the density", "program": "our DFT code", "known_error": "In our tests on ten compounds of lanthanides with 4f in the core, our DFT code's charge on the lanthanide was 0.03 to 0.08 e higher than VASP's, and no other element's differed by more."}, "notes": ["Sites are numbered by element in the order of the structure's list, and are given only where an element's atoms differ by 0.05 e or more.", "A Bader charge is not an oxidation state: in a salt it's usually smaller, and in an alloy it also counts how the atoms share the space.", "Our own script averages the atoms' charges, and gives any maximum of the density on a bond between two like atoms of a non-metal or metalloid to those atoms.", "Electrons between the atoms, as in an electride, count as an atom's unless the density has a maximum there.", "The remaining notes are on the crystal's structure and ground state.", "Tm is calculated as trivalent, with its 4f electrons held in the core, so their moment and levels are left out. Its PAW file is pslibrary's, regenerated with an added f projector that was set by agreement with VASP."], "structure": {"cell": {"a": 10, "b": 3.994, "c": 6.53, "beta": 100.5}, "sites": [["Tm", "4i", 0.3807, 0, 0.6774], ["Al", "2a", 0, 0, 0], ["Al", "4i", 0.306, 0, 0.1321], ["Si", "4i", 0.0934, 0, 0.6396]], "relaxed_in": "r²SCAN", "starting_structure": "a measured one from the Crystallography Open Database"}, "values": {"mean_charges_e": {"Tm": 1.39, "Al": 0.34, "Si": -1.9}, "charges_of_unlike_sites_e": {"Al1": 0.25, "Al2": 0.38}, "mean_basin_volumes_Å3": {"Tm": 15.7, "Al": 15.7, "Si": 24.9}}, "ground_state": {"method": "r²SCAN", "program": "our DFT code", "energy_above_hull_meV_per_atom": 0, "magnetic_order_without_4f_moments": "none"}, "run_times": {"this_property": ["Our DFT code, r²SCAN single point with Bader charges (7 atoms, 784 k-points): 8 s on 16 vCPUs (AMD EPYC)."]}}